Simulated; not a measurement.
{"formula": "AmBO3", "space_group": "Pnma", "property": "effective masses", "method": {"name": "r²SCAN without spin–orbit coupling or phonons, as the bare bands' conductivity masses, averaged over each edge's carriers at 300 K", "program": "The DFT code and BoltzTraP2 26.3.1"}, "notes": ["A carrier's mass is the harmonic mean over directions.", "The distance to the next band is the least at one k-point, among the states within 0.1 eV of the edge.", "The moments are held in their order, which a real crystal may have lost at 300 K. Another order, even of nearly the same energy, can halve or double a heavy mass.", "Values are capped at 50 mₑ. A heavier mass is only rough, and the interpolation's noise can make it far too light.", "In reality an actinide's 5f bands are much changed by spin–orbit coupling and by correlation, which are left out, so the figures for any edge that is made of them are only a rough guide.", "Coordinates of k are in the reciprocal axes of the conventional cell.", "The remaining notes are on the crystal's structure and ground state.", "Nearly all the compounds of Am from which the hull is built are copies of like elements' compounds, so a missing competing phase is likelier than usual.", "A partly filled 5f shell has several states in r²SCAN, and a calculation can end in one that is up to 0.1 eV per atom above the lowest, with another gap and another ranking of the magnetic orders. In our tests against measurement, r²SCAN bound trivalent americium too weakly, by about 0.8 eV for each Am atom, and tetravalent by 0.4. So it can make americium divalent where it really isn't.", "The ground state's moments on americium are the spins alone, without the orbital moments that spin–orbit coupling brings. In trivalent americium, the usual kind, the orbital moment cancels the spin, so americium may really have no moment.", "r²SCAN puts the filled 5f levels of americium too high and the empty ones too low, so the real gap may be much wider than r²SCAN's, as it was by 1.5 to 2 eV in our tests of three dioxides.", "The ground state's two gaps alone don't show whether spin–orbit coupling has inverted the bands.", "With spin–orbit coupling a gap in r²SCAN is usually too narrow, unless the bands are inverted, so it needn't be nearer the real one than the gap without.", "r²SCAN can choose the wrong magnetic order, or give one to a crystal that really has none."], "caution": "Some of these results are doubtful; see the notes after them.", "structure": {"cell": {"a": 5.759, "b": 5.053, "c": 7.987}, "sites": [["Am", "4c", 0.2408, 0.25, 0.0861], ["B", "4c", 0.087, 0.25, 0.7369], ["O", "4c", 0.0997, 0.25, 0.5674], ["O", "8d", 0.0935, 0.0164, 0.825]], "relaxed_in": "r²SCAN", "starting_structure": "a guess, made by putting other elements into another crystal's structure, with its cell estimated from like compounds, by learned potentials and a fit to DFT's volumes"}, "values": {"electron_mass_mₑ": 7.2, "electron_masses_by_direction_mₑ": {"along c": 3.9, "along b": 6.5, "along a": "over 50"}, "electron_density_of_states_mass_mₑ": 15, "effective_density_of_conduction_states_at_300_K_per_cm3": 1.5e+21, "conduction_bottom_at": "near k = (0.5, 0.34, 0)", "distance_to_the_next_conduction_band_of_its_spin_eV": 0.0, "hole_mass_mₑ": "over 50", "hole_masses_by_direction_mₑ": {"along c": 38, "along b": 42, "along a": "over 50"}, "hole_density_of_states_mass_mₑ": 40, "effective_density_of_valence_states_at_300_K_per_cm3": 6.4e+21, "valence_top_at": "zone-boundary point k = (0.5, 0, 0)", "distance_to_the_next_valence_band_of_its_spin_eV": 0.0}, "ground_state": {"method": "r²SCAN", "program": "dft", "energy_above_hull_meV_per_atom": 22, "magnetic_order": "antiferromagnetic"}, "notes_on_the_results": {"notes": ["Spin–orbit coupling, which is left out, takes much of r²SCAN's gap, so the real masses may be far from these, and even several times lighter.", "Electrons, whose edge lies at a point near k = (0.5, 0.34, 0): 3.92 mₑ along c, 6.48 along b and 180 along a, with a harmonic mean of 7.23. Their density-of-states mass, with all bands and valleys, is 15.2 mₑ. At the edge's own wavevector, the next band of its spin lies 0.15 eV higher. Among the states within 0.1 eV of the edge, that vertical distance falls to zero.", "Holes, whose edge lies at the zone-boundary point k = (0.5, 0, 0): 38.2 mₑ along c, 42.3 along b and 190 along a, with a harmonic mean of 55. Their density-of-states mass, with all bands and valleys, is 40.0 mₑ. At the edge's own wavevector, the next band of its spin lies 0.02 eV lower. Among the states within 0.1 eV of the edge, that vertical distance falls to zero.", "The gap of these bands, 0.76 eV, is well under HSE06's, 3.40, so their edges may be other states than the real ones, or have other shapes.", "The remaining notes are on the crystal's structure and ground state.", "The crystal lies 22 meV per atom above another structure of this formula, one built by analogy with a form of YBO₃, in space group Cmcm."], "on_the_method": {"known_error": "We have no test on magnets or on bands as narrow as its electrons' and holes', whose masses depend strongly on the functional, and whose real carriers often hop as small polarons."}}, "run_times": {"this_property": ["r²SCAN single point with band energies, 6 runs (20 atoms, 180 k-points, spin-polarised): from 79 s (bands at 2 k-points) to 3.8 min (bands at 320 k-points) on 16 vCPUs (Intel Xeon), summing to 16 min.", "BoltzTraP2, band interpolation and Boltzmann transport (20 atoms, 20 bands, 550 irreducible k-points): 8 s on 4 vCPUs (AMD EPYC).", "Together these used 4.3 vCPU-hours."]}}